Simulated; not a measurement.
{"formula": "Ba2HgS5", "space_group": "Pnma", "property": "relaxed structure and formation energy", "method": {"name": "r²SCAN+rVV10", "program": "dft", "known_error": "On compounds with a large volume per atom in our tests, it missed measured formation enthalpies by 0.06 eV per atom and volumes by 1.7% on average. Its competing phases and elements may have used any of our builds. Put on one zero, their energies agreed within 0.13 meV per atom in nine of ten, but about one magnetic run in fifty ended in another state."}, "notes": ["A learned potential took the relaxation's first steps, and DFT finished it. No distortion of lower symmetry was looked for, except any that an order of spins or orbitals brings, so the crystal may be unstable against one.", "The values with spin–orbit coupling rest on a further run, with no atom moved. All the others leave it out.", "The hull is built from a list of measured and predicted phases of these elements, in the same method. Most of those were relaxed by a learned potential and then loosely by DFT, which in a few left the potential's cell as it was.", "A label such as S1 counts that element's sites, in the structure's order.", "Our list of phases has no other structure of this formula, so none was compared.", "The gap in r²SCAN+rVV10 is typically 20 to 30% too narrow, by our tests."], "values": {"formation_energy_eV_per_atom": -1.379, "energy_above_hull_meV_per_atom": 0, "cohesive_energy_eV_per_atom": 3.95, "band_gap_eV": 1.9, "gap_is_direct": true, "least_direct_gap_eV": 1.9, "density_g_per_cm3": 4.82, "volume_Å3_per_atom": 27.36, "magnetic_order": "none", "formation_energy_with_spin_orbit_eV_per_atom": -1.382, "band_gap_with_spin_orbit_eV": 1.89, "least_direct_gap_with_spin_orbit_eV": 1.89, "dimensions_of_bonding": 3, "is_polar": false, "nearest_neighbours_Å": {"S–S": 2.08, "Hg–S": 2.34, "Ba–S": 3.13}, "neighbours": {"Ba": "9 S at 3.13 to 3.45 Å", "Hg": "4 S (1 at 2.34, 1 at 2.35 and 2 at 3.24 Å, the nearest two 179° apart) [HgS₄, with angles of 64, 90, 91 and 179°; 3 more S at 3.64 to 3.72 Å]", "S1": "1 Hg at 2.34 Å and 4 Ba (2 at 3.21 and 2 at 3.28 Å)", "S2": "1 Hg at 2.35 Å and 4 Ba (2 at 3.13 and 2 at 3.20 Å)", "S3": "2 S at 2.08 Å (112° apart) and 4 Ba (2 at 3.41 and 2 at 3.45 Å)", "S4": "1 S at 2.08 Å, 3 Ba (1 at 3.18, 1 at 3.23 and 1 at 3.28 Å) and 1 Hg at 3.24 Å"}, "lowest_mixture_of_other_formulas": [{"formula": "BaS3", "space_group": "P-42_1m", "share_of_atoms": 0.5, "formation_energy_eV_per_atom": -1.321, "structure_is_from": "the Materials Project"}, {"formula": "BaHgS2", "space_group": "Pmc2_1", "share_of_atoms": 0.5, "formation_energy_eV_per_atom": -1.403, "structure_is_from": "the Materials Project"}], "energy_above_that_mixture_meV_per_atom": -17}, "measured": ["Measured at an unlisted temperature: a = 12.190 Å, b = 8.677 Å and c = 8.371 Å (Islam et al., Inorganic Chemistry, 2014; COD 4338118). The relaxed volume is 1.1% smaller. In the measured cell, the relaxed fractional coordinates put every atom within 0.03 Å of its measured place.", "Measured: volume 27.67 Å³/atom (293 K, diffraction)."], "structure": {"cell": {"a": 12.203, "b": 8.611, "c": 8.334}, "sites": [["Ba", "8d", 0.1878, 0.0067, 0.1431], ["Hg", "4c", 0.4915, 0.25, 0.9845], ["S", "4c", 0.1771, 0.25, 0.4448], ["S", "4c", 0.3056, 0.25, 0.9097], ["S", "4c", 0.4725, 0.25, 0.4296], ["S", "8d", 0.068, 0.5499, 0.8024]], "relaxed_in": "r²SCAN+rVV10", "before_relaxation": {"source": "a measured one from the Crystallography Open Database", "space_group": "Pnma", "cell": {"a": 12.19, "b": 8.677, "c": 8.371}, "sites": [["Ba", "8d", 0.1895, 0.0067, 0.1435], ["Hg", "4c", 0.491, 0.25, 0.9878], ["S", "4c", 0.177, 0.25, 0.4436], ["S", "4c", 0.3062, 0.25, 0.9091], ["S", "4c", 0.4736, 0.25, 0.4327], ["S", "8d", 0.0674, 0.5513, 0.8046]]}}, "notes_on_the_results": {"notes": ["Through its 9 S, Ba shares faces with 5 Ba, edges with 2 Hg, and corners with 8 Ba and 3 Hg. Through its 4 S, Hg shares edges with 4 Ba, and corners with 6 Ba.", "The formation energy is relative to bcc Ba, solid Hg and orthorhombic S₈.", "The relaxed crystal is itself among the listed phases, one from the Materials Project, and the Materials Project or the COD lists a sample in its space group.", "No moments survive from a start with parallel spins.", "The band gap is direct, at a point near k = (0, 0, 0.42). Here k is in the reciprocal axes of the conventional cell."]}, "run_times": {"relaxation_and_ground_state": ["The learned potential PET-MAD, first guess at the structure, which DFT may not use (32 atoms): 11 s on 4 vCPUs (AMD EPYC).", "r²SCAN+rVV10 single point, 2 runs (32 atoms): 17 s (75 k-points) and 34 s (18 k-points, spin-polarised) on 16 vCPUs.", "r²SCAN+rVV10 single point (32 atoms, 8 k-points): 27 s on 4 vCPUs (Intel Xeon).", "r²SCAN+rVV10 relaxation (32 atoms, 18 k-points, 6 steps): 16 s on 16 vCPUs (AMD EPYC).", "r²SCAN+rVV10 single point with band energies, 3 runs (32 atoms, 18 k-points): from 10 s (bands at 10 k-points) to 22 s (bands at 7 k-points) on 16 vCPUs, summing to 54 s.", "r²SCAN+rVV10+SOC single point with band energies (32 atoms, 8 k-points, bands at 13 k-points): 41 s on 16 vCPUs (AMD EPYC).", "Together these used 46 vCPU-minutes."]}}